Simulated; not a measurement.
{"formula": "AgZrSi2O7", "space_group": "C2", "property": "surface energy and band edges", "of": {"face": "(1 1 1)", "terminations": ["O, with ZrO at 1.28 Å beneath it as cut", "O, with O at 1.15 Å and Ag at 1.25 Å beneath it as cut"]}, "method": {"name": "r²SCAN on a slab", "program": "dft"}, "notes": ["The cut isn't flat, but goes round some atoms.", "The cut breaks 7.0 Ag–O (2.21 to 2.22 Å) and 7.0 Zr–O (2.01 to 2.13 Å) bonds per nm², for the two new faces together.", "The slab's two sides differ, so its energy and stress are their means, and any pair of numbers is in the order of the terminations.", "The slab is bare and stoichiometric. A learned potential (PET-OMat) chose its cut and starting positions, from which r²SCAN relaxed it, with its middle held.", "The remaining notes are on the crystal's structure and ground state.", "r²SCAN can choose the wrong magnetic order, or give one to a crystal that really has none."], "caution": "The crystal's structure or ground state is in some doubt; see the notes after the results.", "structure": {"cell": {"a": 6.837, "b": 8.579, "c": 4.77, "beta": 103.77}, "sites": [["Ag", "2a", 0, 0, 0], ["Zr", "2a", 0, 0.6168, 0], ["Si", "4c", 0.2041, 0.2903, 0.4141], ["O", "2b", 0, 0.2321, 0.5], ["O", "4c", 0.1214, 0.8015, 0.2866], ["O", "4c", 0.1718, 0.4559, 0.251], ["O", "4c", 0.2463, 0.6535, 0.7999]], "relaxed_in": "r²SCAN", "starting_structure": "a calculated one from the Open Quantum Materials Database", "slab": {"atoms": 132, "thickness_A": 19.1, "surface_cell": {"a": 9.22, "b": 9.82, "gamma": 70.3}}}, "values": {"mean_surface_energy_J_per_m2": null, "ionisation_energy_eV": null, "electron_affinity_eV": null}, "ground_state": {"method": "r²SCAN", "program": "dft", "energy_above_hull_meV_per_atom": 72, "magnetic_order": "antiferromagnetic"}, "notes_on_the_results": {"notes": ["The slab, or the cell that it's set against, may not have kept the crystal's state of spins and orbitals, since the slab has under a quarter of that cell's gap. More than 3.5 Å below the face, neighbouring atoms move 0.7 Å against each other as the slab relaxes, so it may no longer be a piece of this crystal. So its figures are unreliable, and none is given as a value.", "The remaining notes are on the crystal's structure and ground state.", "Without a U, the gap in r²SCAN of a compound with moments on an open d shell can be several times too narrow."], "on_the_method": {"known_error": "None applies, since it gives no value."}}, "run_times": {"this_property": ["The learned potential PET-OMat, first guess at the structure, which DFT may not use (22 atoms): 11 s on 4 vCPUs (Intel Xeon).", "The learned potential PET-OMat, screening and relaxations of candidate slabs, 6 runs: from 99 s (at most 96 atoms, 1 face) to 14 min (at most 96 atoms, 10 faces) on 16 vCPUs, summing to 35 min.", "r²SCAN single point, 29 runs (spin-polarised): from 12 s (22 atoms, 120 k-points) to 32 min (132 atoms, 42 k-points, cell with vacuum) on 16 vCPUs, summing to 4.1 h.", "r²SCAN single point, 2 runs (132 atoms, 42 k-points, spin-polarised, cell with vacuum): 14 to 17 min each on 32 vCPUs (Intel Xeon).", "r²SCAN relaxation in a fixed cell, 18 runs (spin-polarised, cell with vacuum): from 2.2 min (88 atoms, 9 k-points, 6 steps) to 55 min (132 atoms, 20 k-points, 8 steps) on 16 vCPUs, summing to 3.2 h.", "r²SCAN single point with band energies, 2 runs (132 atoms, 42 k-points, bands at 17 k-points, spin-polarised, cell with vacuum): 18 to 19 min each on 32 vCPUs (Intel Xeon).", "r²SCAN single point with band energies, 2 runs (spin-polarised): 19 s (22 atoms, 72 k-points, bands at 1 k-point) and 17 min (132 atoms, 36 k-points, bands at 14 k-points, cell with vacuum) on 16 vCPUs.", "r²SCAN single point with band energies (22 atoms, 24 k-points, bands at 1 k-point, spin-polarised): 25 s on 4 vCPUs (Intel Xeon).", "HSE06 single point with band energies (22 atoms, 24 k-points, bands at 6 k-points, spin-polarised): 33 s on 16 vCPUs (AMD EPYC).", "Together these used 167 vCPU-hours.", "These runs were for 7 cuts of its faces together."]}}